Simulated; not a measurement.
{"formula": "LaSbSe", "space_group": "Imm2", "property": "Bader charges", "method": {"name": "r²SCAN+rVV10, with Bader's analysis of the density", "program": "our DFT code", "known_error": "In our tests on over 100 crystals, our DFT code's and VASP's mean charges of an element differed by 0.01 e in the median, and by about 0.3 e at most, in perchlorates, where our DFT code's match a calculation with all the electrons."}, "notes": ["A Bader charge is not an oxidation state: in a salt it's usually smaller, and in an alloy it also counts how the atoms share the space.", "Our own script averages the atoms' charges, and gives any maximum of the density on a bond between two like atoms of a non-metal or metalloid to those atoms.", "Electrons between the atoms, as in an electride, count as an atom's unless the density has a maximum there.", "The values leave out spin–orbit coupling."], "caution": "The crystal's structure or ground state is in some doubt; see the notes after the results.", "structure": {"cell": {"a": 4.252, "b": 18.529, "c": 4.256}, "sites": [["La", "4d", 0, 0.149, 0], ["Sb", "2a", 0, 0, 0.498], ["Sb", "2b", 0, 0.5, 0.5138], ["Se", "4d", 0, 0.3142, 0.0005]], "relaxed_in": "r²SCAN+rVV10", "starting_structure": "a calculated one from the Alexandria database"}, "values": {"mean_charges_e": {"La": 1.74, "Sb": -0.49, "Se": -1.25}, "mean_basin_volumes_Å3": {"La": 21.8, "Sb": 30.4, "Se": 31.6}}, "ground_state": {"method": "r²SCAN+rVV10", "program": "our DFT code", "energy_above_hull_meV_per_atom": 20, "magnetic_order": "none"}, "notes_on_the_results": {"notes": ["The remaining notes are on the crystal's structure and ground state.", "The crystal lies 20 meV per atom above another structure of this formula, one built by analogy with a form of CeSbSe, in space group P4/nmm.", "The ground state's bands, in r²SCAN+rVV10, touch or overlap only slightly, and that functional can close a real gap."]}, "run_times": {"this_property": ["Our DFT code, r²SCAN+rVV10 single point with Bader charges (6 atoms, 512 k-points): 32 s on 4 vCPUs (AMD EPYC)."]}}